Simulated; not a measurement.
{"formula": "Sr2Ag3AuIn4", "space_group": "P-4m2", "property": "Mössbauer parameters", "of": {"nucleus": "197Au"}, "method": {"name": "r²SCAN", "program": "dft", "known_error": "Those of linear gold(I) were 11 to 38% too small, and those of square-planar gold(III) up to 1.9 mm/s off, most of all where the measured one is near zero."}, "notes": ["Spin–orbit coupling is left out, which can move the gradients at and beside Au and In. In our tests it moved some heavy elements' by next to nothing, and Bi's in Bi₂Se₃ by over half.", "The line was fitted to shifts from −1.47 to +2.45 mm/s, so one outside that range may be further off."], "structure": {"cell": {"a": 4.695, "c": 11.502}, "sites": [["Sr", "2g", 0, 0.5, 0.2427], ["Ag", "1a", 0, 0, 0], ["Ag", "2g", 0, 0.5, 0.6379], ["Au", "1b", 0.5, 0.5, 0], ["In", "1c", 0.5, 0.5, 0.5], ["In", "1d", 0, 0, 0.5], ["In", "2g", 0, 0.5, 0.8748]], "relaxed_in": "r²SCAN", "starting_structure": "a calculated one from the Alexandria database"}, "values": {"sites": {"Au": {"isomer_shift_mm_per_s": null, "quadrupole_splitting_mm_per_s": 0.29, "Vzz_1e21_V_per_m2": 2.78, "asymmetry": 0, "Vzz_axis": "along c"}}}, "ground_state": {"method": "r²SCAN", "program": "dft", "energy_above_hull_meV_per_atom": 43, "magnetic_order": "none"}, "notes_on_the_results": {"notes": ["The parameters are for atoms at rest. Velocities are for the γ ray of 77.3 keV. The splitting has the sign of eQVzz, for the ground level's tabulated quadrupole moment Q of +547 mb (Stone, IAEA, INDC(NDS)-0833, 2021).", "At Au the isomer shift comes out as +3.62 mm/s.", "By Löwdin's projections in the DFT code, Au's d orbitals hold 9.66 electrons, and dxy + dx²−y² − (dxz + dyz)/2 − dz² is 0.00, with z along the axis of Vzz. These counts move charge from anions to cations, so they compare only between sites with like neighbours, and to about 0.03 electron. A positive imbalance makes Vzz more positive, but uneven p orbitals, which aren't counted, often outweigh it.", "The isomer shift is against a source in Pt, from the density at the nucleus by a straight line that is fitted to the measured shifts of 12 sites. It misses those by nearly a fifth of their range, so the shift isn't given as a value."]}, "run_times": {"this_property": ["r²SCAN single point with electric field gradients (10 atoms, 1,568 k-points): 2.0 min on 4 vCPUs (Intel Xeon).", "r²SCAN single point with electric field gradients on a coarser k-mesh as a check (10 atoms, 726 k-points): 51 s on 4 vCPUs (Intel Xeon).", "r²SCAN single point (10 atoms, 384 k-points): 38 s on 4 vCPUs (AMD EPYC).", "Together these used 14 vCPU-minutes."]}}